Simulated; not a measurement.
{"formula": "Hf2IrIn", "space_group": "P4/mmm", "property": "magnetic ground state among collinear orders", "method": {"name": "r²SCAN", "program": "dft", "known_error": "On metals with no moment on V to Ni or in an f shell in our tests, it told rightly whether a magnet has a net moment or is an antiferromagnet in 4 of 7, gave moments to 7 of 18 that have no magnetic order, and made weak magnets' moments several times too large. Its competing phases and elements may have used any of our builds. Put on one zero, their energies agreed within 0.13 meV per atom in nine of ten, but about one magnetic run in fifty ended in another state."}, "notes": ["The moments are spins alone, and a site's is that within a sphere whose radius is about 0.4 of its atom's shortest bond.", "The values with spin–orbit coupling rest on a further run, with no atom moved and the spins started along c. All the others leave it out."], "caution": "Some of these results are doubtful; see the notes after them.", "values": {"magnetic_order": "antiferromagnetic", "kind_of_order_is_decided_in_this_method": true, "net_moment_μB_per_formula_unit": 0.0, "site_moments_μB": {"Hf": [0.18, -0.18], "Ir": [0.05, -0.05]}, "with_spin_orbit": {"sizes_of_spin_moments_μB": {"Hf": 0.15}}, "without_it_on_the_same_k_points": {"sizes_of_spin_moments_μB": {"Hf": 0.18}}, "list_of_orders": [{"order": "the ground state's order (spins opposed in none of the Hf–Hf pairs at 3.64 Å, all at 4.70 Å and none at 4.74 Å)", "energy_meV_per_magnetic_atom": -6.9}, {"order": "spins opposed in all of the Hf–Hf pairs at 3.64 Å, all at 4.70 Å and all at 4.74 Å", "energy_meV_per_magnetic_atom": -0.1}, {"order": "parallel spins (0.1 μB on Hf)", "energy_meV_per_magnetic_atom": 0}, {"order": "no moments", "energy_meV_per_magnetic_atom": 1.4}]}, "structure": {"cell": {"a": 3.047, "c": 8.336}, "sites": [["Hf", "2g", 0, 0, 0.2181], ["Ir", "1c", 0.5, 0.5, 0], ["In", "1d", 0.5, 0.5, 0.5]], "relaxed_in": "r²SCAN", "starting_structure": "a calculated one from the Alexandria database"}, "ground_state": {"method": "r²SCAN", "program": "dft", "energy_above_hull_meV_per_atom": 99}, "notes_on_the_results": {"notes": ["By their coarse meshes of k-points, the list's energies can be several meV off.", "Spins are parallel out to 4.31 Å, and opposed in all of the Hf–Hf pairs at 4.70 Å and in none at 4.74 Å. The spins form (001) layers 3.6 to 4.7 Å apart, two up and two down. Only some starts reach its moments, and DFT often gives such a metal moments that the real one lacks, so this one's may not be real.", "This is the lowest state found from 13 collinear starts. The list's distances and energies, per Hf, are from rougher runs with fewer k-points, on the structure relaxed from parallel spins. With the full k-points, and relaxed only where that promised a gain, this state lies 4.9 meV per Hf below parallel spins. Relaxing this order promised next to no gain, so its structure is the one to which the parallel start relaxed."]}}